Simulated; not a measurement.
{"formula": "LaZn3Si2", "space_group": "C2/m", "property": "plasma frequency and Fermi velocity", "method": {"name": "r²SCAN", "program": "The DFT code and BoltzTraP2 26.3.1", "known_error": "In our tests on 28 metals, its plasma frequencies missed the measured ones by 13% in the median and were mostly too high, most of all in the magnets Fe and FeSn, at 1.7 and 2.6 times the measured."}, "notes": ["BoltzTraP2 interpolated the bands from 2017 irreducible k-points. The sums over the Fermi surface are at 300 K, without spin–orbit coupling. The plasma frequency is Drude's, unscreened. All electrons are taken to have one mean free path λ, which isn't calculated. Correlations that make electrons heavier are left out."], "structure": {"cell": {"a": 15.64, "b": 4.187, "c": 7.388, "beta": 113.79}, "sites": [["La", "4i", 0.1501, 0, 0.0771], ["Zn", "4i", 0.0355, 0, 0.3713], ["Zn", "4i", 0.3249, 0, 0.5615], ["Zn", "4i", 0.3749, 0, 0.2559], ["Si", "4i", 0.192, 0, 0.6674], ["Si", "4i", 0.4878, 0, 0.8312]], "relaxed_in": "r²SCAN", "starting_structure": "a calculated one from the Alexandria database"}, "values": {"plasma_frequency_eV": 3.45, "rms_fermi_velocity_1e5_m_per_s": 5.07, "resistivity_times_mean_free_path_1e-16_ohm_m2": 23.6, "lowest_plasma_frequency_eV": 3.12, "highest_plasma_frequency_eV": 3.7, "resistivity_times_mean_free_path_along_best_axis_1e-16_ohm_m2": 20.9, "resistivity_times_mean_free_path_along_worst_axis_1e-16_ohm_m2": 28.1}, "ground_state": {"method": "r²SCAN", "program": "dft", "energy_above_hull_meV_per_atom": 116, "magnetic_order": "none"}, "notes_on_the_results": {"notes": ["The plasma frequency is 3.70 eV at 4° from the normal to the bc plane, 3.50 along b and 3.12 at 4° from c, with a root mean square of 3.45. On their own k-mesh, these sums have 0.33 states per eV and atom at the Fermi level.", "The resistivity times λ is 20.9 × 10⁻¹⁶ Ω m² at 8° from the normal to the bc plane, 22.8 along b and 28.1 at 8° from c, with a harmonic mean of 23.6."]}, "run_times": {"this_property": ["r²SCAN single point with band energies, 7 runs (12 atoms, 192 k-points): from 11 s (bands at 320 k-points) to 87 s (bands at 2,017 k-points) on 16 vCPUs, summing to 3.4 min.", "BoltzTraP2, band interpolation and Boltzmann transport, 4 runs (12 atoms, 6 bands): from 3 s (112 irreducible k-points) to 21 s (2,017 irreducible k-points) on 4 vCPUs (AMD EPYC), summing to 33 s.", "Together these used 57 vCPU-minutes."]}}